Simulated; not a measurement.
{"formula": "Na3YbF7", "space_group": "Cm", "property": "plasma frequency and Fermi velocity", "method": {"name": "r²SCAN", "program": "The DFT code and BoltzTraP2 26.3.1", "known_error": "In our tests on 28 metals, its plasma frequencies missed the measured ones by 13% in the median and were mostly too high, most of all in the magnets Fe and FeSn, at 1.7 and 2.6 times the measured."}, "notes": ["BoltzTraP2 interpolated the bands from 979 irreducible k-points. The sums over the Fermi surface are at 300 K, without spin–orbit coupling. The plasma frequency is Drude's, unscreened. All electrons are taken to have one mean free path λ, which isn't calculated. Correlations that make electrons heavier are left out.", "These are the figures of the magnetic order that is given, and can change much with that order.", "The remaining notes are on the crystal's structure and ground state.", "r²SCAN binds trivalent Yb too weakly, by about 0.6 eV for each Yb atom beyond its usual error, and divalent YbCl₂ by 0.4, in our tests against measurement. It also puts Yb's filled 4f levels too high, which narrows the gap of a compound of divalent Yb or closes it.", "r²SCAN can give a metal moments that are too large, or that the real one lacks, and can choose the wrong order."], "caution": "Some of these results are doubtful; see the notes after them.", "values": {"plasma_frequency_eV": 0.25, "rms_fermi_velocity_1e5_m_per_s": 0.57, "resistivity_times_mean_free_path_1e-16_ohm_m2": 458, "lowest_plasma_frequency_eV": 0.17, "highest_plasma_frequency_eV": 0.33, "resistivity_times_mean_free_path_along_best_axis_1e-16_ohm_m2": 291, "resistivity_times_mean_free_path_along_worst_axis_1e-16_ohm_m2": 920, "spin_polarisation_of_current_percent": -100}, "structure": {"cell": {"a": 7.757, "b": 7.674, "c": 6.291, "beta": 125.52}, "sites": [["Na", "2a", 0, 0, 0], ["Na", "4b", 0.0129, 0.2689, 0.5543], ["Yb", "2a", 0.463, 0, 0.0161], ["F", "2a", 0.1212, 0, 0.743], ["F", "2a", 0.3587, 0, 0.2611], ["F", "2a", 0.6556, 0, 0.8815], ["F", "4b", 0.1506, 0.3014, 0.2846], ["F", "4b", 0.3749, 0.238, 0.796]], "relaxed_in": "r²SCAN", "starting_structure": "a guess, made by putting other elements into another crystal's structure, and relaxing or resizing it with learned potentials"}, "ground_state": {"method": "r²SCAN", "program": "dft", "energy_above_hull_meV_per_atom": 27, "magnetic_order": "ferromagnetic", "kind_of_order_is_decided_in_this_method": false}, "notes_on_the_results": {"notes": ["The plasma frequency is 0.33 eV along b, 0.25 at 10° from the normal to the ab plane and 0.17 at 10° from a, with a root mean square of 0.25.", "The resistivity times λ is 291 × 10⁻¹⁶ Ω m² along b, 495 at 10° from the normal to the ab plane and 920 at 10° from a, with a harmonic mean of 458.", "The mean plasma frequency is 0.01 eV for the majority spin and 0.25 eV for the minority spin, which add in squares. In these sums the two spins have 0.00 and 0.11 states per eV and atom. With one relaxation time, the current's spin polarisation is 100%, in favour of the minority spin.", "A plasma frequency under 0.2 eV may be mostly the k-mesh's noise.", "In this method it has few carriers, whose number rests on a slight overlap of the bands, so these figures are only rough.", "The remaining notes are on the crystal's structure and ground state.", "The magnetic order is undecided, since the lowest states are too close to rank with confidence.", "With an open 4f shell on Yb, the crystal may really have a gap: in our tests r²SCAN left none in NaYbS₂, to which HSE06 gave 2.2 eV."]}, "run_times": {"this_property": ["r²SCAN single point with band energies, 6 runs (11 atoms, 768 k-points, spin-polarised): from 40 s (bands at 145 k-points) to 2.7 min (bands at 320 k-points) on 16 vCPUs, summing to 8.4 min.", "BoltzTraP2, band interpolation and Boltzmann transport, 3 runs (11 atoms, 8 bands): from 5 s (145 irreducible k-points) to 12 s (979 irreducible k-points) on 4 vCPUs (AMD EPYC), summing to 25 s.", "Together these used 2.3 vCPU-hours."]}}